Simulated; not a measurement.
{"formula": "C22H12N2O2S", "space_group": "P-1", "property": "orbital make-up of the electronic states", "method": {"name": "r²SCAN+rVV10, with Löwdin's projections of the states", "program": "our DFT code", "known_error": "In our tests on 61 crystals, our DFT code and VASP agreed within 0.05 eV on a centre and 1 point on a share nine times in ten, but another choice of orbitals often changes a share by 10 to 60% of itself, and typically moves a centre by 0.1 eV, or by 0.3 for an early metal's d and 0.7 for a metal's p."}, "notes": ["Our DFT code projects the states on free atoms' orbitals, made orthogonal by Löwdin's method, and our own script averages over energy, so counts and shares are approximate.", "A shell's centre is the mean energy of the middle 80% of its filled states, over all its element's atoms, and its marks are the means around their 10% and 90% points. Its count includes its share of the bonds, so a formally empty shell has one too.", "Energies are from the valence-band top, and states are counted down to −12 eV. A shell may have gaps between its marks, so its centre is a mean and needn't be a level. Weight in a distant band can pull a mark far out, and the centre too.", "The shares of the highest filled and the lowest empty state are means over any states that are degenerate with them. Those within 0.3 eV can differ, since a flatter band nearby can outweigh that state.", "The rest of the states lies in shells that aren't named, such as most elements' outer s, or in no orbital, as between the atoms."], "caution": "Some of these results are doubtful; see the notes after them.", "values": {"filled_shells": {"C 2p": {"electrons_per_atom": 2.8, "centre_eV": -4.96, "lower_mark_eV": -9.7, "upper_mark_eV": -1.2}, "H 1s": {"electrons_per_atom": 0.7, "centre_eV": -5.79, "lower_mark_eV": -9.8, "upper_mark_eV": -3.0}, "O 2p": {"electrons_per_atom": 4.8, "centre_eV": -4.0, "lower_mark_eV": -7.3, "upper_mark_eV": -2.1}, "N 2p": {"electrons_per_atom": 3.7, "centre_eV": -4.11, "lower_mark_eV": -9.8, "upper_mark_eV": -1.5}, "S 3p": {"electrons_per_atom": 1.5, "centre_eV": -7.8, "lower_mark_eV": -11.2, "upper_mark_eV": -4.1}}, "shares_within_0.3_eV_of_the_valence_band_top_percent": {"C 2p": 90, "N 2p": 8, "O 2p": 1, "the rest": 1}, "shares_within_0.3_eV_of_the_conduction_band_bottom_percent": {"C 2p": 65, "N 2p": 25, "O 2p": 6, "S 3p": 2, "the rest": 2}, "shares_of_the_highest_filled_state_percent": {"C 2p": 87, "N 2p": 11, "O 2p": 2, "the rest": 1}, "shares_of_the_lowest_empty_state_percent": {"C 2p": 70, "N 2p": 21, "O 2p": 5, "S 3p": 1, "the rest": 2}}, "structure": {"cell": {"a": 7.035, "b": 10.478, "c": 10.571, "alpha": 97.68, "beta": 93.02, "gamma": 98.95}, "sites": [["C", "2i", 0.1002, 0.3213, 0.467], ["C", "2i", 0.1152, 0.1925, 0.4836], ["C", "2i", 0.1239, 0.3594, 0.349], ["C", "2i", 0.1503, 0.1029, 0.3833], ["C", "2i", 0.1608, 0.2699, 0.2445], ["C", "2i", 0.1732, 0.1379, 0.2596], ["C", "2i", 0.1837, 0.3097, 0.1237], ["C", "2i", 0.2078, 0.0504, 0.1491], ["C", "2i", 0.2133, 0.9148, 0.1528], ["C", "2i", 0.2206, 0.2256, 0.0203], ["C", "2i", 0.2345, 0.0944, 0.0298], ["C", "2i", 0.2511, 0.8255, 0.0343], ["C", "2i", 0.2738, 0.0078, 0.9148], ["C", "2i", 0.2814, 0.8742, 0.9152], ["C", "2i", 0.3061, 0.0604, 0.8002], ["C", "2i", 0.3178, 0.7923, 0.8013], ["C", "2i", 0.3287, 0.658, 0.7939], ["C", "2i", 0.3392, 0.9837, 0.6906], ["C", "2i", 0.3449, 0.8499, 0.687], ["C", "2i", 0.3647, 0.5868, 0.6811], ["C", "2i", 0.3787, 0.7739, 0.5724], ["C", "2i", 0.3891, 0.6439, 0.5691], ["H", "2i", 0.0702, 0.3891, 0.5473], ["H", "2i", 0.0966, 0.1626, 0.5772], ["H", "2i", 0.1134, 0.4579, 0.3323], ["H", "2i", 0.1602, 0.0047, 0.3994], ["H", "2i", 0.1696, 0.4092, 0.1123], ["H", "2i", 0.236, 0.2633, 0.9306], ["H", "2i", 0.3081, 0.6099, 0.8772], ["H", "2i", 0.3069, 0.1628, 0.796], ["H", "2i", 0.3742, 0.4844, 0.6799], ["H", "2i", 0.3632, 0.0274, 0.604], ["H", "2i", 0.3952, 0.8198, 0.4867], ["H", "2i", 0.4141, 0.5864, 0.4804], ["O", "2i", 0.0225, 0.6182, 0.2117], ["O", "2i", 0.3711, 0.6675, 0.2734], ["N", "2i", 0.1858, 0.854, 0.2514], ["N", "2i", 0.2515, 0.7062, 0.0548], ["S", "2i", 0.2059, 0.6991, 0.206]], "relaxed_in": "r²SCAN+rVV10", "starting_structure": "a measured one from the Crystallography Open Database"}, "ground_state": {"method": "r²SCAN+rVV10", "program": "our DFT code", "energy_above_hull_meV_per_atom": 243, "magnetic_order": "none"}, "notes_on_the_results": {"notes": ["What a shell has below the lowest energy that is counted, as in the 2s bands of N, O and F, is left out, so its count can be short. That limit may run through a band here, so the marks and centres of S 3p may depend on it.", "The remaining notes are on the crystal's structure and ground state.", "In our tests on crystals of molecules, so narrow a gap in r²SCAN+rVV10 was typically 25 to 40% narrower than HSE06's, which may itself be too narrow."]}, "run_times": {"this_property": ["Our DFT code, r²SCAN+rVV10 single point with density of states (78 atoms, 36 k-points, 288-point k-mesh for the density of states): 4.5 min on 16 vCPUs (Intel Xeon)."]}}